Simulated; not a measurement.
{"step": "CH3CH2I* → CH2CH2I* + H*", "covered_by": "F*, 12 in the cell, or 11.8 a nm²", "face": "Ru(0001)", "about": "Part of a network of reactions for the thermal atomic layer deposition of Ru on itself. The slab was cut from the crystal at rev-vdW-DF2's lattice (a = 2.711, c = 4.276 Å), and is 6.4 Å thick, with its lowest 50% of atoms held. In rev-vdW-DF2's tests of this slab with Cl, CO and an adatom, a finer k-mesh than the energies' moved an energy of adsorption by up to 0.01 eV (0.5%), a wider cell (where the site was the same) by 0.01 eV (0.6%), and more held layers by 0.07 eV (3.3%), where the percentages are of those energies' mean size.", "method": "Plane-wave PAW DFT in our DFT code. rev-vdW-DF2 made the structures and vibrations, from starts that learned potentials proposed, and r²SCAN+rVV10, optB88-vdW and RPBE are single points on those structures. optB88-vdW is close kin to rev-vdW-DF2, so their agreement shows little. RPBE has no dispersion, so it binds large fragments too weakly, to the slab and to each other. A star marks what is adsorbed. Energies are electronic, with no zero-point energy unless they say so. PET-MAD ran with D3 dispersion. The slab is Ru64, with its lowest 32 atoms held, in a cell of 1.02 nm² by 25 Å, with a dipole correction. Its k-mesh is 2×2 shifted for structures and 3×3 shifted for energies, which are extrapolated from a Gaussian smearing of 0.2 eV. Each energy had a search for lower electronic states. rev-vdW-DF2's also tested for a magnet, and the other methods have spin only where it found one. In a bond or a structure the slab's atoms are marked (s) and the layer's (l), and z is from the slab's highest atom under the layer alone. Atoms count as bonded within 1.22 times the sum of their covalent radii plus 0.1 Å, and hollows of different stacking aren't told apart. Wavenumbers are with the slab held still, so by the reduced mass the stretch of a bond to one of its atoms is too low, by up to about half where that atom is much the lighter. The layer is held still too, so the stretch of a heavy atom's bond to one of its light atoms can be several times too low. The layer's copies are spectators, and whatever the equation names is added to them. Every structure has that same count, which stay whole on the slab but are arranged anew, and its energy is taken against the layer alone, as its own search arranged it, which needn't be the lowest way. What is added can squeeze the spectators into the rest of a small cell, which can cost more than on a wide face at this coverage. Only a metal atom that is added, bare or in a complex, may bond to spectators, and not if one of its ligands is their like. Any other bond to one counts as another species, and so as another step. Whether such a layer would form, or last at a process's temperature, isn't tested here. Each reactant and product is at its lowest found, in a cell of its own with the whole layer.", "the_layer_alone_in_rev-vdW-DF2": {"copies_by_their_bonds": {"F to 3 Ru": 8, "F to 1 Ru": 4}}, "search": "The learned potential PET-MAD began 18 scans and 40 guesses with the bonds half made, tried tops in 112 further arrangements of the spectators, and refined the lowest. Another search began from a low pose of CH3CH2I* that DFT had relaxed, and DFT also tried pulling that apart. DFT tried only the lowest few paths, and a lower one may exist. Moves between sites, of the spectators too, are taken to be faster than the step.", "known_errors": ["Against 15 barriers of small molecules on Ru, Rh, Ir and NiAl, derived from measurements (three are those of functionals that match molecular beams, one of them RPBE), the mean absolute error was 0.41 eV (46% of the mean size) in rev-vdW-DF2, 0.50 (55%) in r²SCAN+rVV10, 0.35 (39%) in optB88-vdW and 0.16 (18%) in RPBE. On average rev-vdW-DF2 put the 7 from the gas 0.56 eV (77%) too low, the 5 splittings on the surface 0.29 eV (31%) too low and the 3 recombinations 0.28 eV (22%) too high. In rev-vdW-DF2, 29 differences between them of over 0.2 eV (0.87 on average) were 58% off, and 86% had the right sign. So rev-vdW-DF2 missed our pass mark (0.2 eV and 25%, with differences under 50% off and 85% right in sign). RPBE met it. Trends between faces are barely tested. No measured case had a halogen, a precursor or a large ligand, or was on Mo or a silicide.", "That check is of clean faces. Among spectators only two values were checked, water's binding among O on Ru and CO's barrier to burning among O on Rh (with 0.44 of a layer, against the measured 0.5), and the mean absolute error was 0.18 eV (20% of the mean size) in rev-vdW-DF2, 0.33 (37%) in r²SCAN+rVV10, 0.18 (21%) in optB88-vdW and 0.27 (30%) in RPBE. These are too few for a pass.", "A lower arrangement may exist. A fragment that is no step's reactant has seldom had such a start.", "Of 161 random states and tops on covered faces, a search twice as long from another seed found one lower by over 0.1 eV for 29 (18%), by 1.12 eV at most, and only a higher one for 25. It found one for 1 of the 2 that had none.", "In 14 random cases with no spin in the narrower cells, VASP's r²SCAN+rVV10 gave the saddles' heights over their two ends within 0.008 eV of this program's on average (1.0% of their mean size), and 0.04 eV at worst."], "outcome": "The top is a saddle that was converged on DFT's forces, with a negative curvature along its mode. DFT relaxations from its two sides gave the structures before and after it. Those could stop at 0.05 eV/Å, so either may be a shelf and no true minimum.", "top_above_the_reactants_eV": {"covered": {"rev-vdW-DF2": 1.82, "r²SCAN+rVV10": 1.61, "optB88-vdW": 1.94, "RPBE": 2.69, "range": "1.08 eV, 54% of their mean size (0.33 eV without RPBE)"}, "clean": {"rev-vdW-DF2": 0.1, "r²SCAN+rVV10": 0.13, "optB88-vdW": 0.11, "RPBE": 0.17}}, "top_above_the_free_molecule_eV": {"covered": {"rev-vdW-DF2": 0.45, "r²SCAN+rVV10": 0.18, "optB88-vdW": 0.49, "RPBE": 2.44, "range": "2.26 eV, 254% of their mean size (0.31 eV without RPBE)", "signs": "agree"}, "clean": {"rev-vdW-DF2": -1.33, "r²SCAN+rVV10": -1.51, "optB88-vdW": -1.28, "RPBE": -0.28}}, "top_above_the_products_eV": {"covered": {"rev-vdW-DF2": 0.14, "r²SCAN+rVV10": -0.06, "optB88-vdW": 0.12, "RPBE": 0.2, "range": "0.26 eV, 200% of their mean size (0.20 eV without RPBE)"}}, "reaction_energy_eV": {"covered": {"rev-vdW-DF2": 1.68, "r²SCAN+rVV10": 1.67, "optB88-vdW": 1.83, "RPBE": 2.5, "range": "0.83 eV, 43% of their mean size (0.16 eV without RPBE)", "signs": "agree"}}, "rise_of_the_top_from_the_clean_face_eV": {"rev-vdW-DF2": 1.78, "r²SCAN+rVV10": 1.69, "optB88-vdW": 1.78, "RPBE": 2.72, "range": "1.03 eV, 52% of their mean size (0.09 eV without RPBE)", "signs": "agree"}, "rates": {"about": "By transition-state theory, at kT/h over the highest in free energy of the top and the two sides, with no tunnelling, diffusion or count of equivalent paths. Where two fragments meet, a constant is per site, and is to be multiplied by both coverages. The adsorbate's atoms vibrate harmonically on a rigid slab, with imaginary modes and those under 50 cm⁻¹ raised to that, which understates the entropy of what is loosely bound. They leave out the layer's own vibrations and the entropy of its arrangements.", "°C": [200, 300, 400], "forward": {"rev-vdW-DF2_zero_point_change_to_the_top_eV": -0.14, "rev-vdW-DF2_prefactor_over_the_top_at_300_°C_per_s": "3.4e+11", "log10_rate_constant_per_s": {"rev-vdW-DF2": [-6.4, -3.2, -1.0], "r²SCAN+rVV10": [-5.0, -2.1, 0.0], "optB88-vdW": [-7.7, -4.3, -1.9], "RPBE": [-15.6, -10.9, -7.5], "range": [10.6, 8.8, 7.5], "range_without_RPBE": [2.7, 2.2, 1.9]}}, "backward": {"rev-vdW-DF2_zero_point_change_to_the_top_eV": -0.03, "rev-vdW-DF2_prefactor_over_the_top_at_300_°C_per_s": "1.1e+13", "log10_rate_constant_per_s": {"rev-vdW-DF2": [11.7, 12.0, 12.2], "r²SCAN+rVV10": [13.0, 13.1, 13.1], "optB88-vdW": [12.0, 12.3, 12.4], "RPBE": [11.2, 11.6, 11.8], "range": [1.8, 1.5, 1.3], "range_without_RPBE": [1.3, 1.1, 0.9]}}, "from_the_gas": {"about": "Of an ideal gas that is trapped at every collision, and then either leaves or takes this step, on 15 sites a nm². It assumes a free way to where the path begins, which may be a ready hole in the layer, so the real chance may be orders of magnitude lower.", "collisions_per_site_and_s_at_10_Pa": [6500.0, 5900.0, 5400.0], "log10_chance_per_collision_if_the_way_in_is_free": {"rev-vdW-DF2": [-9.3, -8.6, -8.0], "r²SCAN+rVV10": [-7.3, -6.9, -6.5], "optB88-vdW": [-9.8, -8.9, -8.3], "RPBE": [-30.5, -26.0, -22.9], "range": [23.2, 19.1, 16.4], "range_without_RPBE": [2.5, 2.0, 1.8]}}}, "in_rev-vdW-DF2": {"apart": {"CH3CH2I*": "I to 1 Ru", "CH2CH2I*": "C to 1 Ru; I to 1 Ru", "H*": "H to 3 Ru"}, "along_the_path": {"before": {"eV_against_the_top_on_the_structures_mesh": -0.88, "parting_C1–H4_Å": 1.14, "bonded": "H to 1 Ru; I to 1 Ru"}, "top": {"eV_against_the_top_on_the_structures_mesh": 0.0, "parting_C1–H4_Å": 1.81, "bonded": "C to 1 Ru; H to 2 Ru; I to 1 Ru"}, "after": {"eV_against_the_top_on_the_structures_mesh": -0.05, "parting_C1–H4_Å": 2.17, "bonded": "C to 1 Ru; H to 3 Ru; I to 1 Ru"}}, "at_the_top": {"bonds_to_the_slab_Å": {"C1–Ru(s)": [2.27], "H4–Ru(s)": [1.69, 1.93], "I8–Ru(s)": [2.71]}, "own_bonds_Å": {"C1–H2": 1.1, "C1–H3": 1.09, "C1–C5": 1.49, "C5–H6": 1.09, "C5–H7": 1.1, "C5–I8": 2.18}, "bader_charge_e": 0.41, "bader_charges_e": {"C1": -0.18, "H2": 0.09, "H3": 0.15, "H4": -0.07, "C5": -0.14, "H6": 0.11, "H7": 0.07, "I8": 0.38}, "work_function_eV": {"the_layer_alone": 7.5, "with_it": 6.18}, "wavenumbers_cm-1": "524i 63 90 109 204 242 312 360 472 601 714 807 1004 1022 1084 1136 1228 1360 1395 1685 2961 2976 3043 3079", "to_the_nearest_spectators_Å": ["H3–F(l) 2.00", "H2–F(l) 2.16", "H4–F(l) 2.42"], "structure_Å": "C1 0.00 0.00 2.28; H2 -0.80 0.71 2.54; H3 0.97 0.51 2.31; H4 -1.12 -0.77 1.09; C5 -0.04 -1.15 3.23; H6 -1.00 -1.68 3.30; H7 0.30 -0.83 4.23; I8 1.40 -2.69 2.70; Ru(s) 0.10 -0.26 0.04; Ru(s) -2.67 -0.35 0.03; Ru(s) 1.42 -2.59 -0.01; F(l) 1.70 2.30 1.82; F(l) -2.62 1.27 1.53; F(l) -3.40 -1.33 1.70"}}, "notes": ["On the clean face, the saddle's mode hardly changes the reacting C–H distance, so it's mainly another motion, such as a turn, a slide or an approach to the slab.", "Where a top lies below the reactants or the products, the barrier is only the rise to the higher of those."], "run_times": ["a search for a fragment's layers with the learned potential PET-MAD (88 atoms): 1,569 s on 16 vCPUs (AMD EPYC).", "anneals by molecular dynamics, and relaxations with a learned potential, and not DFT (76 atoms): 120 s on one shared H100.", "relaxations with a learned potential, and not DFT (76 atoms): 2 s on one shared H100.", "rev-vdW-DF2 relaxation of a slab in our DFT code, 4 runs (76 atoms): 44 to 110 s each on 16 vCPUs (AMD EPYC).", "rev-vdW-DF2 single point on a slab in our DFT code, with a search for lower electronic states, 4 runs (76 to 84 atoms): 115 to 1,535 s each on 16 vCPUs (AMD EPYC, Intel Xeon).", "a search for a fragment's poses with the learned potential PET-MAD (72 atoms): 176 s on 16 vCPUs (AMD EPYC).", "a search for a step's saddles with the learned potential PET-MAD, 3 runs (72 to 84 atoms): 587 to 1,217 s each on 16 vCPUs (AMD EPYC, Intel Xeon).", "a search for a fragment's poses among spectators with the learned potential PET-MAD (84 atoms): 421 s on 16 vCPUs (AMD EPYC).", "rev-vdW-DF2 search for a saddle and its ends in our DFT code, with the learned potential PET-MAD choosing the steps, 3 runs (84 atoms): 732 to 1,697 s each on 16 vCPUs (AMD EPYC, Intel Xeon).", "r²SCAN+rVV10 single point on a slab in our DFT code, with a search for lower electronic states, 2 runs (76 to 84 atoms): 130 to 385 s each on 16 vCPUs (AMD EPYC, Intel Xeon).", "optB88-vdW single point on a slab in our DFT code, with a search for lower electronic states, 2 runs (76 to 84 atoms): 158 to 162 s each on 16 vCPUs (Intel Xeon).", "RPBE single point on a slab in our DFT code, with a search for lower electronic states, 2 runs (76 to 84 atoms): 51 to 97 s each on 16 vCPUs (AMD EPYC).", "rev-vdW-DF2 force constants of an adsorbate by finite differences in our DFT code, 2 runs (84 atoms): 414 to 554 s each on 16 vCPUs (AMD EPYC, Intel Xeon)."]}